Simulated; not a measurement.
{"formula": "FePt3Sb8", "space_group": "P2/m", "property": "Mössbauer parameters", "of": {"nucleus": "121Sb"}, "method": {"name": "r²SCAN", "program": "dft", "known_error": "In our tests its isomer shifts missed 16 measured ones by 0.5 mm/s on average, and its quadrupole couplings missed 83 measured ones of various elements, three of them Sb's, by 10% in the median."}, "notes": ["The parameters are for atoms at rest. Velocities are for the γ ray of 37.13 keV. The coupling is eQVzz, for the ground level's tabulated quadrupole moment Q of −543 mb (Stone, IAEA, INDC(NDS)-0833, 2021). A site's number counts its element's sites in the structure's order.", "The hyperfine field rests on the calculated magnetic order, leaves out its orbital and dipolar parts, and isn't given as a value. At Sb in Pd₂MnSb it was 15% too large (Phys. Rev. C 13, OSTI 7362589).", "The isomer shift is against InSb, from the density at the nucleus by a straight line that is fitted to the measured shifts of 16 sites. In our tests that line put InSb itself at +0.47 mm/s, and not at zero. How well it ranks similar crystals hasn't been tested.", "Spin–orbit coupling is left out, which can move the gradients at and beside Pt and Sb. In our tests it moved some heavy elements' by next to nothing, and Bi's in Bi₂Se₃ by over half.", "The gradients are those of the magnetic state, whose order, uneven filling of the orbitals or slight distortion can give a site a gradient or an asymmetry that the structure's symmetry forbids.", "The remaining notes are on the crystal's structure and ground state.", "r²SCAN puts the magnetic metals Cr, Fe and Co too low in energy beside many of their compounds, so one that has been made can seem unstable, most of all where that element is among its competing phases.", "r²SCAN can give a metal moments that are too large, or that the real one lacks, and can choose the wrong order."], "values": {"sites": {"Sb1": {"isomer_shift_mm_per_s": -0.32, "quadrupole_coupling_mm_per_s": 1.55, "Vzz_1e21_V_per_m2": -3.54, "asymmetry": 0.66, "Vzz_axis": "at 15° to its shortest bond (to Pt)", "contact_hyperfine_field_T": null}, "Sb2": {"isomer_shift_mm_per_s": -0.27, "quadrupole_coupling_mm_per_s": 7.35, "Vzz_1e21_V_per_m2": -16.8, "asymmetry": 0.44, "Vzz_axis": "towards a neighbouring Fe", "contact_hyperfine_field_T": null}, "Sb3": {"isomer_shift_mm_per_s": -0.38, "quadrupole_coupling_mm_per_s": -5.74, "Vzz_1e21_V_per_m2": 13.1, "asymmetry": 0.63, "Vzz_axis": "towards a neighbouring Sb", "contact_hyperfine_field_T": null}, "Sb4": {"isomer_shift_mm_per_s": -0.17, "quadrupole_coupling_mm_per_s": -3.43, "Vzz_1e21_V_per_m2": 7.82, "asymmetry": 0.71, "Vzz_axis": "towards a neighbouring Sb", "contact_hyperfine_field_T": null}}, "mean_isomer_shift_mm_per_s": -0.28}, "structure": {"cell": {"a": 5.371, "b": 3.974, "c": 13.03, "beta": 89.63}, "sites": [["Fe", "1a", 0, 0, 0], ["Pt", "1c", 0, 0, 0.5], ["Pt", "2n", 0.5027, 0.5, 0.2487], ["Sb", "2m", 0.2064, 0, 0.3134], ["Sb", "2m", 0.2043, 0, 0.8246], ["Sb", "2n", 0.2806, 0.5, 0.0643], ["Sb", "2n", 0.2902, 0.5, 0.5671]], "relaxed_in": "r²SCAN", "starting_structure": "a calculated one, made by putting other elements into a structure from the Materials Project or the Crystallography Open Database and relaxing it with the learned potential PET-OMat"}, "ground_state": {"method": "r²SCAN", "program": "dft", "energy_above_hull_meV_per_atom": 32, "magnetic_order": "antiferromagnetic"}, "notes_on_the_results": {"notes": ["At Sb1 the calculation gives a contact hyperfine field of size 3.7 T.", "At Sb2 the calculation gives a contact hyperfine field of size 3.8 T.", "At Sb3 the calculation gives a contact hyperfine field of size 6.3 T.", "At Sb4 the calculation gives a contact hyperfine field of size 1.3 T.", "By Löwdin's projections, Sb2's valence shell holds 1.71 s and 3.32 p electrons, of which the p orbital along the axis of Vzz holds 1.20 electrons, and the two across it 1.06 each on average; Sb3's valence shell holds 1.72 s and 3.38 p electrons, of which the p orbital along the axis of Vzz holds 1.02 electrons, and the two across it 1.18 each on average; Sb4's valence shell holds 1.70 s and 3.30 p electrons, of which the p orbital along the axis of Vzz holds 1.01 electrons, and the two across it 1.14 each on average. These counts move charge from anions to cations, so they compare only between sites with like neighbours, and to about 0.03 electron. In our tests an imbalance of under 0.2 electron followed the gradient poorly. In a few test crystals an s electron was worth about −19 mm/s of shift, and a p electron +1."]}, "run_times": {"this_property": ["r²SCAN single point with electric field gradients, 2 runs (24 atoms, spin-polarised): 96 s (162 k-points) and 2.6 min (320 k-points) on 16 vCPUs (AMD EPYC).", "r²SCAN single point (24 atoms, 162 k-points, spin-polarised): 2.2 min on 16 vCPUs (AMD EPYC).", "Together these used 1.7 vCPU-hours."]}}